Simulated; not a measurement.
{"material": "monolayer TiS₃ on PtTe₂", "family": "contacts to monolayer semiconductors", "design": {"channel": "TiS3", "contact": "PtTe2", "face": null}, "system": "monolayer TiS₃ on PtTe₂", "channel": "TiS₃", "contact": "PtTe₂", "contact_structure": "1T", "contact_face": "(0001)", "method": "One unstrained sheet on a slab of the contact, relaxed in r²SCAN+rVV10 by our DFT code, with 0.1 eV of Gaussian smearing, from a structure that the learned potential PET-MAD had chosen and relaxed. The free sheet's HSE06 band edges, with spin–orbit shifts from r²SCAN in VASP, are placed by the electrostatic potential at the sheet's innermost atoms. The values are the cells' weighted mean.", "check_against_measurements": {"summary": "Against published spectra of 18 monolayers on clean conductors (such as those of Bruix et al.), hole barriers were 0.20 eV off (root mean square, and 0.64 at worst), and the change from one channel to another 0.13 eV off, while three monolayer transistors' electron barriers (Xing et al. and Liu et al.) were 0.16 to 0.63 eV under the calculated ones. The change from one contact to another is much less sure: in those spectra it was 0.23 eV off, no better than predicting no change (0.20), and in devices, mostly of thicker flakes that were calculated as one sheet, it was 0.34 eV off against 0.42, a gain that rests on one laboratory's series, with only 5 of 14 large calculated changes measured at half their size or more. One more measured contact gave no result, as its relaxation didn't settle. A later comparison, with one spectrum each of MoSSe, WSSe, PtTe₂, phosphorene, arsenene and PbI₂ (such as that of Sakano et al.), was worse: their hole barriers were 0.38 eV off (0.73 for phosphorene), and a change of channel 0.41 eV, against 0.73 for predicting none. Beyond those, only the dichalcogenides of Mo and W, PtSe₂, InSe and GaSe were compared. The other properties, the metallic compounds and most of the other contacts weren't.", "properties": {"electron barrier": {"bar": "missed, with an error of 0.23 eV in a change of contact in spectra, against 0.20 for predicting no change, though it met the bar in devices and, over all the spectra, for a change of channel", "least_change_taken_as_resolved": "0.45 eV"}, "hole barrier": {"bar": "missed, with an error of 0.23 eV in a change of contact in spectra, against 0.20 for predicting no change, though it met the bar in devices and, over all the spectra, for a change of channel", "least_change_taken_as_resolved": "0.45 eV"}}, "failed": {"a barrier's change between two contacts, against spectra": "an error in a change of 0.23 eV, against a bar of 0.40 and 0.20 for predicting no change, though it beat that against devices"}}, "limits": "This is an ideal, clean and static contact to an undoped sheet, unlike a metal that is evaporated straight onto one. The free sheet's edges are moved rigidly, which leaves out the contact's screening of the gap and the mixing of their states. Barriers read from transistors can be far lower. Only pure Fe, Co and Ni have spin, and no charge density wave is looked for, though a contact's free top layer can relax into one. The sheet can shift one thin slab's work function by up to about 0.3 eV.", "definitions": "The electron barrier is the sheet's conduction edge less the Fermi level, and the hole barrier the Fermi level less its valence edge. The spacing is between the two facing planes of atoms. The work of separation parts the two without letting either relax.", "free_sheet": {"structure": "ZrSe₃ type", "lattice_A": [3.401, 5.006], "ionisation_energy_eV": 5.817, "electron_affinity_eV": 4.702}, "values": {"electron_barrier_eV": 0.295, "hole_barrier_eV": 0.82, "work_function_of_slab_underside_eV": 4.384, "vacuum_level_change_on_adding_sheet_eV": 0.634, "rigid_work_of_separation_J_per_m2": 0.317, "spacing_between_outer_planes_A": 3.394}, "cells": [{"contact_thickness": "2 layers", "contact_strains": [0.0209, -0.0175], "area_A2": 170.26, "weight": 1, "values": {"electron_barrier_eV": 0.295, "hole_barrier_eV": 0.82, "work_function_of_slab_underside_eV": 4.384, "vacuum_level_change_on_adding_sheet_eV": 0.634, "rigid_work_of_separation_J_per_m2": 0.317, "spacing_between_outer_planes_A": 3.394}, "largest_force_eV_per_A": 0.005, "structure_from_learned_potential": {"cell_A": [[6.802, 10.012, 0.0], [-13.604, 5.006, 0.0], [0.0, 0.0, 31.439]], "symbols": ["Ti", "Ti", "S", "S", "S", "S", "S", "S", "Ti", "Ti", "S", "S", "S", "S", "S", "S", "Ti", "Ti", "S", "S", "S", "S", "S", "S", "Ti", "Ti", "S", "S", "S", "S", "S", "S", "Ti", "Ti", "S", "S", "S", "S", "S", "S", "Ti", "Ti", "S", "S", "S", "S", "S", "S", "Ti", "Ti", "S", "S", "S", "S", "S", "S", "Ti", "Ti", "S", "S", "S", "S", "S", "S", "Ti", "Ti", "S", "S", "S", "S", "S", "S", "Ti", "Ti", "S", "S", "S", "S", "S", "S", "Te", "Te", "Te", "Te", "Te", "Te", "Te", "Te", "Te", "Te", "Te", "Te", "Pt", "Pt", "Pt", "Pt", "Pt", "Pt", "Pt", "Pt", "Pt", "Pt", "Pt", "Pt", "Te", "Te", "Te", "Te", "Te", "Te", "Te", "Te", "Te", "Te", "Te", "Te", "Te", "Te", "Te", "Te", "Te", "Te", "Te", "Te", "Te", "Te", "Te", "Te", "Pt", "Pt", "Pt", "Pt", "Pt", "Pt", "Pt", "Pt", "Pt", "Pt", "Pt", "Pt", "Te", "Te", "Te", "Te", "Te", "Te", "Te", "Te", "Te", "Te", "Te", "Te"], "positions_A": [[-19.211, 15.127, 22.926], [-17.517, 17.644, 20.265], [-19.241, 16.614, 18.803], [-17.516, 16.138, 24.429], [-19.2, 18.65, 18.728], [-17.505, 19.126, 24.422], [-19.208, 17.642, 22.03], [-17.509, 15.132, 21.157], [-15.812, 15.128, 22.93], [-14.12, 17.617, 20.267], [-15.849, 16.612, 18.752], [-14.117, 16.142, 24.435], [-15.792, 18.649, 18.766], [-14.11, 19.125, 24.417], [-15.814, 17.635, 22.024], [-14.108, 15.13, 21.163], [-15.809, 20.144, 22.918], [-14.107, 22.654, 20.23], [-15.802, 21.634, 18.726], [-14.113, 21.159, 24.416], [-15.833, 23.672, 18.711], [-14.107, 24.116, 24.422], [-15.805, 22.645, 21.996], [-14.11, 20.142, 21.147], [-12.41, 15.131, 22.939], [-10.72, 17.614, 20.273], [-12.416, 16.622, 18.717], [-10.712, 16.147, 24.439], [-12.425, 18.657, 18.815], [-10.713, 19.123, 24.421], [-12.417, 17.63, 22.028], [-10.708, 15.134, 21.169], [-12.411, 20.142, 22.92], [-10.701, 22.641, 20.236], [-12.394, 21.634, 18.704], [-10.716, 21.156, 24.421], [-12.4, 23.673, 18.725], [-10.709, 24.117, 24.423], [-12.407, 22.64, 21.994], [-10.708, 20.139, 21.153], [-9.007, 10.122, 22.929], [-7.308, 12.658, 20.277], [-8.994, 11.608, 18.823], [-7.309, 11.131, 24.429], [-9.016, 13.643, 18.725], [-7.3, 14.118, 24.433], [-9.003, 12.637, 22.037], [-7.307, 10.129, 21.158], [-9.006, 15.135, 22.94], [-7.316, 17.636, 20.262], [-8.987, 16.622, 18.73], [-7.304, 16.151, 24.433], [-9.064, 18.658, 18.796], [-7.31, 19.118, 24.426], [-9.011, 17.634, 22.026], [-7.308, 15.14, 21.162], [-9.01, 20.139, 22.927], [-7.299, 22.643, 20.259], [-8.967, 21.628, 18.72], [-7.313, 21.151, 24.428], [-8.999, 23.666, 18.747], [-7.31, 24.121, 24.431], [-9.008, 22.638, 22.009], [-7.306, 20.14, 21.16], [-5.603, 15.137, 22.928], [-3.91, 17.652, 20.241], [-5.588, 16.628, 18.736], [-3.904, 16.153, 24.421], [-5.666, 18.664, 18.741], [-3.905, 19.112, 24.425], [-5.603, 17.639, 22.011], [-3.907, 15.14, 21.15], [-5.608, 20.136, 22.931], [-3.901, 22.662, 20.277], [-5.559, 21.627, 18.772], [-3.909, 21.146, 24.431], [-5.615, 23.664, 18.751], [-3.905, 24.126, 24.438], [-5.606, 22.642, 22.029], [-3.906, 20.142, 21.161], [0.087, 0.117, 15.334], [2.386, 3.457, 15.308], [-1.586, 3.887, 15.309], [-5.566, 4.308, 15.309], [-9.547, 4.721, 15.319], [4.637, 6.788, 15.287], [0.655, 7.208, 15.284], [-3.313, 7.623, 15.291], [-7.264, 8.039, 15.3], [2.932, 10.538, 15.331], [-1.025, 10.95, 15.321], [-4.99, 11.37, 15.303], [0.273, 2.464, 13.943], [2.537, 5.797, 13.914], [-1.434, 6.217, 13.908], [-5.401, 6.635, 13.907], [-9.365, 7.053, 13.921], [4.803, 9.14, 13.932], [0.839, 9.556, 13.925], [-3.126, 9.97, 13.92], [-7.095, 10.386, 13.915], [-3.697, 2.882, 13.946], [-7.67, 3.298, 13.948], [-4.837, 13.728, 13.942], [-1.826, 1.476, 12.585], [0.439, 4.798, 12.565], [-3.533, 5.214, 12.562], [-7.502, 5.631, 12.566], [-11.468, 6.056, 12.578], [2.71, 8.148, 12.564], [-1.254, 8.565, 12.558], [-5.222, 8.982, 12.555], [-9.192, 9.395, 12.559], [1.007, 11.908, 12.586], [-2.962, 12.325, 12.582], [-6.929, 12.739, 12.572], [0.0, 0.0, 9.751], [2.267, 3.337, 9.751], [-1.7, 3.754, 9.751], [-5.668, 4.172, 9.751], [-9.636, 4.589, 9.751], [4.535, 6.675, 9.751], [0.567, 7.092, 9.751], [-3.401, 7.509, 9.751], [-7.369, 7.926, 9.751], [2.834, 10.429, 9.751], [-1.134, 10.846, 9.751], [-5.102, 11.264, 9.751], [0.189, 2.364, 8.384], [2.456, 5.701, 8.384], [-1.512, 6.118, 8.384], [-5.48, 6.536, 8.384], [-9.447, 6.953, 8.384], [4.724, 9.039, 8.384], [0.756, 9.456, 8.384], [-3.212, 9.873, 8.384], [-7.18, 10.29, 8.384], [-3.779, 2.781, 8.384], [-7.747, 3.198, 8.384], [-4.913, 13.627, 8.384], [-1.89, 1.39, 7.0], [0.378, 4.728, 7.0], [-3.59, 5.145, 7.0], [-7.558, 5.562, 7.0], [-11.526, 5.979, 7.0], [2.645, 8.065, 7.0], [-1.323, 8.482, 7.0], [-5.29, 8.9, 7.0], [-9.258, 9.317, 7.0], [0.945, 11.82, 7.0], [-3.023, 12.237, 7.0], [-6.991, 12.654, 7.0]]}, "structure_after_dft": {"cell_A": [[6.802, 10.012, 0.0], [-13.604, 5.006, 0.0], [0.0, 0.0, 31.439]], "symbols": ["Ti", "Ti", "S", "S", "S", "S", "S", "S", "Ti", "Ti", "S", "S", "S", "S", "S", "S", "Ti", "Ti", "S", "S", "S", "S", "S", "S", "Ti", "Ti", "S", "S", "S", "S", "S", "S", "Ti", "Ti", "S", "S", "S", "S", "S", "S", "Ti", "Ti", "S", "S", "S", "S", "S", "S", "Ti", "Ti", "S", "S", "S", "S", "S", "S", "Ti", "Ti", "S", "S", "S", "S", "S", "S", "Ti", "Ti", "S", "S", "S", "S", "S", "S", "Ti", "Ti", "S", "S", "S", "S", "S", "S", "Te", "Te", "Te", "Te", "Te", "Te", "Te", "Te", "Te", "Te", "Te", "Te", "Pt", "Pt", "Pt", "Pt", "Pt", "Pt", "Pt", "Pt", "Pt", "Pt", "Pt", "Pt", "Te", "Te", "Te", "Te", "Te", "Te", "Te", "Te", "Te", "Te", "Te", "Te", "Te", "Te", "Te", "Te", "Te", "Te", "Te", "Te", "Te", "Te", "Te", "Te", "Pt", "Pt", "Pt", "Pt", "Pt", "Pt", "Pt", "Pt", "Pt", "Pt", "Pt", "Pt", "Te", "Te", "Te", "Te", "Te", "Te", "Te", "Te", "Te", "Te", "Te", "Te"], "positions_A": [[-19.212, 15.129, 22.825], [-17.518, 17.644, 20.177], [-19.251, 16.607, 18.73], [-17.514, 16.146, 24.328], [-19.19, 18.642, 18.628], [-17.506, 19.127, 24.327], [-19.211, 17.644, 21.946], [-17.51, 15.131, 21.054], [-15.813, 15.13, 22.829], [-14.116, 17.612, 20.178], [-15.86, 16.615, 18.662], [-14.116, 16.15, 24.334], [-15.78, 18.651, 18.683], [-14.11, 19.128, 24.323], [-15.814, 17.635, 21.94], [-14.108, 15.129, 21.06], [-15.809, 20.144, 22.82], [-14.106, 22.65, 20.139], [-15.804, 21.627, 18.638], [-14.11, 21.163, 24.319], [-15.826, 23.666, 18.62], [-14.108, 24.12, 24.325], [-15.806, 22.645, 21.913], [-14.111, 20.141, 21.048], [-12.411, 15.133, 22.839], [-10.716, 17.606, 20.184], [-12.426, 16.625, 18.618], [-10.71, 16.153, 24.339], [-12.409, 18.659, 18.738], [-10.714, 19.127, 24.328], [-12.415, 17.629, 21.945], [-10.708, 15.132, 21.064], [-12.411, 20.143, 22.821], [-10.699, 22.639, 20.146], [-12.4, 21.627, 18.618], [-10.713, 21.162, 24.324], [-12.394, 23.666, 18.626], [-10.711, 24.122, 24.326], [-12.408, 22.641, 21.91], [-10.708, 20.138, 21.055], [-9.008, 10.123, 22.83], [-7.311, 12.658, 20.186], [-9.007, 11.604, 18.745], [-7.306, 11.137, 24.33], [-9.007, 13.64, 18.632], [-7.302, 14.12, 24.336], [-9.006, 12.638, 21.955], [-7.308, 10.127, 21.056], [-9.007, 15.135, 22.841], [-7.315, 17.627, 20.176], [-8.992, 16.626, 18.628], [-7.302, 16.155, 24.335], [-9.047, 18.661, 18.726], [-7.311, 19.122, 24.333], [-9.01, 17.632, 21.945], [-7.31, 15.138, 21.06], [-9.01, 20.141, 22.83], [-7.297, 22.642, 20.17], [-8.98, 21.626, 18.637], [-7.311, 21.157, 24.332], [-8.991, 23.665, 18.655], [-7.313, 24.126, 24.334], [-9.011, 22.64, 21.926], [-7.307, 20.139, 21.062], [-5.604, 15.137, 22.831], [-3.91, 17.646, 20.154], [-5.588, 16.621, 18.65], [-3.901, 16.156, 24.324], [-5.654, 18.658, 18.664], [-3.905, 19.116, 24.331], [-5.604, 17.638, 21.931], [-3.91, 15.138, 21.05], [-5.608, 20.138, 22.835], [-3.901, 22.661, 20.188], [-5.576, 21.622, 18.698], [-3.905, 21.151, 24.335], [-5.605, 23.66, 18.658], [-3.907, 24.129, 24.34], [-5.608, 22.644, 21.948], [-3.908, 20.14, 21.062], [0.078, 0.083, 15.282], [2.37, 3.417, 15.268], [-1.599, 3.846, 15.266], [-5.58, 4.272, 15.266], [-9.559, 4.685, 15.272], [4.623, 6.762, 15.253], [0.643, 7.179, 15.25], [-3.324, 7.59, 15.259], [-7.279, 8.001, 15.269], [2.922, 10.501, 15.288], [-1.035, 10.918, 15.282], [-5.001, 11.344, 15.267], [0.264, 2.431, 13.893], [2.526, 5.767, 13.884], [-1.446, 6.187, 13.876], [-5.412, 6.606, 13.874], [-9.375, 7.022, 13.88], [4.793, 9.109, 13.886], [0.829, 9.525, 13.884], [-3.136, 9.94, 13.888], [-7.105, 10.355, 13.891], [-3.706, 2.848, 13.903], [-7.678, 3.266, 13.901], [-4.845, 13.697, 13.892], [-1.834, 1.444, 12.563], [0.432, 4.775, 12.552], [-3.54, 5.19, 12.55], [-7.507, 5.607, 12.55], [-11.472, 6.029, 12.554], [2.7, 8.118, 12.547], [-1.266, 8.538, 12.545], [-5.232, 8.955, 12.549], [-9.2, 9.369, 12.552], [1.001, 11.875, 12.567], [-2.968, 12.29, 12.563], [-6.937, 12.706, 12.555], [0.0, 0.0, 9.971], [2.267, 3.337, 9.971], [-1.7, 3.754, 9.971], [-5.668, 4.172, 9.971], [-9.636, 4.589, 9.971], [4.535, 6.675, 9.971], [0.567, 7.092, 9.971], [-3.401, 7.509, 9.971], [-7.369, 7.926, 9.971], [2.834, 10.429, 9.971], [-1.134, 10.846, 9.971], [-5.102, 11.264, 9.971], [0.189, 2.364, 8.632], [2.456, 5.701, 8.632], [-1.512, 6.118, 8.632], [-5.48, 6.536, 8.632], [-9.447, 6.953, 8.632], [4.724, 9.039, 8.632], [0.756, 9.456, 8.632], [-3.212, 9.873, 8.632], [-7.18, 10.29, 8.632], [-3.779, 2.781, 8.632], [-7.747, 3.198, 8.632], [-4.913, 13.627, 8.632], [-1.89, 1.39, 7.25], [0.378, 4.728, 7.25], [-3.59, 5.145, 7.25], [-7.558, 5.562, 7.25], [-11.526, 5.979, 7.25], [2.645, 8.065, 7.25], [-1.323, 8.482, 7.25], [-5.29, 8.9, 7.25], [-9.258, 9.317, 7.25], [0.945, 11.82, 7.25], [-3.023, 12.237, 7.25], [-6.991, 12.654, 7.25]]}}], "notes_on_the_results": {"notes": ["in the slab's own method the sheet's conduction edge lies at −0.08 eV from the Fermi level, so with 0.1 eV of smearing electrons enter that band and hold the Fermi level there; the electron barrier uses HSE06's edge with its spin–orbit shift, which lies at +0.37 eV from that one"]}, "run_times": ["starting structure from the learned potential PET-MAD (152 atoms): 107 s on 16 vCPUs (AMD EPYC).", "r²SCAN+rVV10 relaxation in our DFT code (152 atoms): 852 s on 60 vCPUs (AMD EPYC).", "r²SCAN+rVV10 single point in our DFT code (152 atoms): 220 s on 60 vCPUs (AMD EPYC).", "r²SCAN+rVV10 single points on the whole and its two parts in our DFT code (152 atoms): 320 s on 60 vCPUs (AMD EPYC)."]}